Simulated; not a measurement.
{"formula": "Ba2AlRuO6", "space_group": "Fm-3m", "property": "electronic permittivity and Born charges", "method": {"name": "HSE06 perturbation theory, with the ions held, on the structure from r²SCAN, in its magnetic order and averaged over that order's domains", "program": "dft", "known_error": "In our tests of HSE06 on 15 magnetic insulators, beside four in which it gave no value or didn't finish, the electronic permittivity was typically 6% from the measured one, and no crystal's mean error was much over 10%, except in two compounds of Eu, whose values were 20 and 51% too high, but no tested crystal had a moment on a 4d or 5d metal."}, "notes": ["The indices and the reflectance, at normal incidence, hold well below the gap and above the vibrations, and the polarisability is by Clausius and Mossotti's relation.", "Tensors have x along a and y in the plane of a and b, and a Born tensor is that of the atom at its site's listed position, with a row for each direction of the field.", "The structure's stability wasn't tested in HSE06.", "The remaining notes are on the crystal's structure and ground state.", "r²SCAN can choose the wrong magnetic order, or give one to a crystal that really has none."], "caution": "Some of these results are doubtful; see the notes after them.", "structure": {"cell": {"a": 7.894}, "sites": [["Ba", "8c", 0.25, 0.25, 0.25], ["Al", "4a", 0, 0, 0], ["Ru", "4b", 0.5, 0.5, 0.5], ["O", "24e", 0.2485, 0, 0]], "relaxed_in": "r²SCAN", "starting_structure": "a calculated one from the Alexandria database"}, "values": {"electronic_permittivity": 5.45, "refractive_index": 2.33, "principal_refractive_indices": [2.335, 2.335, 2.335], "birefringence": 0.0, "reflectance_below_the_gap": 0.16, "electronic_polarisability_Å3_per_formula_unit": 17.5, "electronic_permittivity_tensor": [[5.45, 0, 0], [0, 5.45, 0], [0, 0, 5.45]], "born_charges_e": [{"site": "Ba", "mean": 2.77}, {"site": "Al", "mean": 5.1}, {"site": "Ru", "mean": 5.55}, {"site": "O", "mean": -2.7, "tensor": [[-4.24, 0, 0], [0, -1.93, 0], [0, 0, -1.93]]}]}, "ground_state": {"method": "r²SCAN", "program": "dft", "energy_above_hull_meV_per_atom": 28, "magnetic_order": "antiferromagnetic"}, "notes_on_the_results": {"notes": ["Where the gap without exact exchange is narrow or closed, as it is here, HSE06's electronic permittivity can be far off.", "The remaining notes are on the crystal's structure and ground state.", "The crystal lies 28 meV per atom above another structure of this formula, one from our own calculations in space group P-3m1.", "Without a U, the gap in r²SCAN of a compound with moments on an open d shell can be several times too narrow.", "The ground state leaves out spin–orbit coupling, which is strong on Ru, and can change or remove the moments, and with them the order and any gap."]}, "run_times": {"this_property": ["HSE06 single point (20 atoms, 36 k-points, spin-polarised): 13 s on 16 vCPUs (AMD EPYC).", "HSE06 DFPT permittivity and Born charges with their ground state (20 atoms, 36 k-points, further k-points of its own for the field's response, spin-polarised): 4.0 min on 32 vCPUs (Intel Xeon).", "Together these used 2.2 vCPU-hours."]}}